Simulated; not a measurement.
{"formula": "Ca3Pd2In3Ge", "space_group": "P-62m", "property": "orbital make-up of the electronic states", "method": {"name": "r²SCAN, with Löwdin's projections of the states", "program": "our DFT code", "known_error": "In our tests on 61 crystals, our DFT code and VASP agreed within 0.05 eV on a centre and 1 point on a share nine times in ten, but another choice of orbitals often changes a share by 10 to 60% of itself, and typically moves a centre by 0.1 eV, or by 0.3 for an early metal's d and 0.7 for a metal's p."}, "notes": ["Our DFT code projects the states on free atoms' orbitals, made orthogonal by Löwdin's method, and our own script averages over energy, so counts and shares are approximate.", "A shell's centre is the mean energy of the middle 80% of its filled states, over all its element's atoms, and its marks are the means around their 10% and 90% points. Its count includes its share of the bonds, so a formally empty shell has one too.", "Energies are from the Fermi level, and states are counted down to −12 eV, or −17 for In 5s, In 5p, Ge 4s and Ge 4p. A shell may have gaps between its marks, so its centre is a mean and needn't be a level. Weight in a distant band can pull a mark far out, and the centre too.", "Densities of states are of both spins, and are converged to about 5%, except beside narrow peaks and in dips. Those at the Fermi level are averaged over about 0.1 eV, so beside a steep edge they take in its tail.", "The rest of the states lies in shells that aren't named, such as most elements' outer s, or in no orbital, as between the atoms. Most metals' empty p shells aren't projected on, so their neighbours' counts and shares take in part of that weight.", "The empty d shell of Ca is projected on for the shares, and not for the counts.", "The d shell of Ca is wide enough to take in part of the neighbours' states, so its weight at the Fermi level can be too high.", "These states are calculated without spin–orbit coupling, which would split In 5p."], "structure": {"cell": {"a": 7.649, "c": 4.101}, "sites": [["Ca", "3f", 0.4036, 0, 0], ["Pd", "2d", "1/3", "2/3", 0.5], ["In", "3g", 0.7333, 0, 0.5], ["Ge", "1a", 0, 0, 0]], "relaxed_in": "r²SCAN", "starting_structure": "a calculated one from the Open Quantum Materials Database"}, "values": {"filled_shells": {"Pd 4d": {"electrons_per_atom": 9.6, "centre_eV": -2.88, "lower_mark_eV": -3.4, "upper_mark_eV": -2.1}, "In 5s": {"electrons_per_atom": 1.4, "centre_eV": -5.25, "lower_mark_eV": -7.8, "upper_mark_eV": -1.3}, "In 5p": {"electrons_per_atom": 2.3, "centre_eV": -2.49, "lower_mark_eV": -6.8, "upper_mark_eV": -0.5}, "Ge 4s": {"electrons_per_atom": 1.5, "centre_eV": -8.36, "lower_mark_eV": -10.3, "upper_mark_eV": -3.3}, "Ge 4p": {"electrons_per_atom": 3.1, "centre_eV": -3.06, "lower_mark_eV": -6.6, "upper_mark_eV": -0.8}}, "states_at_the_fermi_level_per_eV_per_atom": 0.31, "mean_states_per_eV_per_atom_in_ranges_from_the_fermi_level": {"−1.5 to 0 eV": 0.4, "−0.3 to 0 eV": 0.27, "0 to 0.3 eV": 0.39, "0 to 1.5 eV": 0.4}, "shares_at_the_fermi_level_percent": {"In 5p": 33, "Ca 3d": 28, "Pd 4d": 8, "Ge 4p": 7, "In 5s": 5, "Ge 4s": 1, "the rest": 18}, "states_at_the_fermi_level_per_eV_per_atom_of_its_element": {"Ca 3d": 0.26, "Pd 4d": 0.11, "In 5s": 0.05, "In 5p": 0.31, "Ge 4s": 0.04, "Ge 4p": 0.2}}, "ground_state": {"method": "r²SCAN", "program": "our DFT code", "energy_above_hull_meV_per_atom": 89, "magnetic_order": "none"}, "notes_on_the_results": {"notes": ["Within 1.5 eV of the Fermi level the density of states, per eV and atom and averaged over about 0.1 eV, is highest (0.63) at −0.45 eV. It stays above half of that from −1.03 to −0.28 eV. Within 1.5 eV of the Fermi level it is lowest (0.27) at −0.20 eV."]}, "run_times": {"this_property": ["Our DFT code, r²SCAN single point with density of states, 2 runs (9 atoms, 324 k-points, 1,600-point k-mesh for the density of states): 26 to 32 s each on 16 vCPUs (Intel Xeon).", "Of these, the runs added for the analysis of the shells (methods run: r²SCAN) used 8.5 vCPU-minutes.", "Of these, the runs added for the analysis of the Fermi level (methods run: r²SCAN) used 6.9 vCPU-minutes.", "A calculation may also rest on runs that weren't added for it."]}}